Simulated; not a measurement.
{"formula": "La2Pt8Sb", "space_group": "Amm2", "property": "orbital make-up of the electronic states", "method": {"name": "r²SCAN, with Löwdin's projections of the states", "program": "our DFT code", "known_error": "In our tests on 61 crystals, our DFT code and VASP agreed within 0.05 eV on a centre and 1 point on a share nine times in ten, but another choice of orbitals often changes a share by 10 to 60% of itself, and typically moves a centre by 0.1 eV, or by 0.3 for an early metal's d and 0.7 for a metal's p."}, "notes": ["Our DFT code projects the states on free atoms' orbitals, made orthogonal by Löwdin's method, and our own script averages over energy, so counts and shares are approximate.", "A shell's centre is the mean energy of the middle 80% of its filled states, over all its element's atoms, and its marks are the means around their 10% and 90% points. Its count includes its share of the bonds, so a formally empty shell has one too.", "Energies are from the Fermi level, and states are counted down to −12 eV, or −17 for La 5d, Sb 5s and Sb 5p. A shell may have gaps between its marks, so its centre is a mean and needn't be a level. Weight in a distant band can pull a mark far out, and the centre too.", "Densities of states are of both spins, and are converged to about 5%, except beside narrow peaks and in dips. Those at the Fermi level are averaged over about 0.1 eV, so beside a steep edge they take in its tail.", "The rest of the states lies in shells that aren't named, such as most elements' outer s, or in no orbital, as between the atoms. Most metals' empty p shells aren't projected on, so their neighbours' counts and shares take in part of that weight.", "The d shell of La is wide enough to take in part of the neighbours' states, so its weight in the filled states and at the Fermi level can be too high.", "The f shell of La is empty in the free atom, so its count is mixed in from other states, and its weight in the filled states and at the Fermi level depends much on the projection.", "These states are calculated without spin–orbit coupling, which would split Pt 5d and Sb 5p."], "values": {"filled_shells": {"La 5d": {"electrons_per_atom": 2.0, "centre_eV": -3.26, "lower_mark_eV": -6.1, "upper_mark_eV": -0.8}, "La 4f": {"electrons_per_atom": 0.2, "centre_eV": -2.27, "lower_mark_eV": -4.9, "upper_mark_eV": -0.5}, "Pt 5d": {"electrons_per_atom": 9.0, "centre_eV": -3.35, "lower_mark_eV": -5.6, "upper_mark_eV": -1.3}, "Sb 5s": {"electrons_per_atom": 1.5, "centre_eV": -10.81, "lower_mark_eV": -11.8, "upper_mark_eV": -4.3}, "Sb 5p": {"electrons_per_atom": 3.3, "centre_eV": -4.63, "lower_mark_eV": -7.0, "upper_mark_eV": -1.1}}, "states_at_the_fermi_level_per_eV_per_atom": 0.48, "mean_states_per_eV_per_atom_in_ranges_from_the_fermi_level": {"−1.5 to 0 eV": 0.72, "−0.3 to 0 eV": 0.49, "0 to 0.3 eV": 0.46, "0 to 1.5 eV": 0.46}, "shares_at_the_fermi_level_percent": {"Pt 5d": 63, "La 5d": 12, "Sb 5p": 6, "La 4f": 2, "Sb 5s": 1, "the rest": 17}, "states_at_the_fermi_level_per_eV_per_atom_of_its_element": {"La 5d": 0.31, "La 4f": 0.045, "Pt 5d": 0.42, "Sb 5s": 0.055, "Sb 5p": 0.3}}, "structure": {"cell": {"a": 4.325, "b": 18.066, "c": 5.603}, "sites": [["La", "4d", 0, 0.1289, 0], ["Pt", "2a", 0, 0, 0.447], ["Pt", "2b", 0.5, 0, 0.1474], ["Pt", "4d", 0, 0.2042, 0.4848], ["Pt", "4e", 0.5, 0.118, 0.462], ["Pt", "4e", 0.5, 0.2487, 0.7306], ["Sb", "2b", 0.5, 0, 0.7097]], "relaxed_in": "r²SCAN", "starting_structure": "a calculated one from the Open Quantum Materials Database"}, "ground_state": {"method": "r²SCAN", "program": "our DFT code", "energy_above_hull_meV_per_atom": 6, "magnetic_order": "none"}, "notes_on_the_results": {"notes": ["Within 1.5 eV of the Fermi level the density of states, per eV and atom and averaged over about 0.1 eV, is highest (1.25) at the lower end of that range. Within 1.5 eV of the Fermi level it is lowest (0.39) at +0.40 eV."]}, "run_times": {"this_property": ["Our DFT code, r²SCAN single point with density of states (11 atoms, 392 k-points, 2,160-point k-mesh for the density of states): 1.7 min on 16 vCPUs (AMD EPYC)."]}}